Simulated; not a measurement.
{"formula": "SrGaGe", "space_group": "Imm2", "property": "electric field gradients and quadrupole couplings", "method": {"name": "r²SCAN", "program": "dft", "known_error": "In our tests on 74 crystals, 83 quadrupole couplings of various elements lay typically 10% from the measured ones, and within 25% four times in five, though small ones can be far off."}, "notes": ["The gradients are for atoms at rest. Vzz is the tensor's principal value of largest size. A coupling is the size of eQVzz/h, for the isotope's tabulated quadrupole moment Q (Stone, IAEA, INDC(NDS)-0833, 2021). A site's number counts its element's sites in the structure's order."], "caution": "Some of these results are doubtful; see the notes after them.", "values": {"sites": {"Sr1": {"Vzz_1e21_V_per_m2": -2.62, "asymmetry": 0.15, "isotope": "87Sr", "quadrupole_coupling_size_MHz": 19.3, "highest_NQR_line_MHz": 3.22}, "Sr2": {"Vzz_1e21_V_per_m2": -2.96, "asymmetry": 0.39, "isotope": "87Sr", "quadrupole_coupling_size_MHz": 21.8, "highest_NQR_line_MHz": 3.59}, "Ga": {"Vzz_1e21_V_per_m2": -0.45, "asymmetry": 0.14, "Vzz_axis": "at 76° to its shortest bond (to Ge)", "isotope": "69Ga", "quadrupole_coupling_size_MHz": 1.85, "highest_NQR_line_MHz": 0.926}, "Ge": {"Vzz_1e21_V_per_m2": -5.59, "asymmetry": 0.03, "isotope": "73Ge", "quadrupole_coupling_size_MHz": 26.5, "highest_NQR_line_MHz": 4.41}}}, "structure": {"cell": {"a": 4.272, "b": 9.443, "c": 7.393}, "sites": [["Sr", "2a", 0, 0, 0], ["Sr", "2b", 0, 0.5, 0.0077], ["Ga", "4d", 0, 0.2263, 0.3355], ["Ge", "4d", 0, 0.2431, 0.6699]], "relaxed_in": "r²SCAN", "starting_structure": "a calculated one from the Alexandria database"}, "ground_state": {"method": "r²SCAN", "program": "dft", "energy_above_hull_meV_per_atom": 20, "magnetic_order": "none"}, "notes_on_the_results": {"notes": ["Among the atoms of Ga, Vzz lies along 2 different directions.", "By Löwdin's projections, Ga's p orbital along the axis of Vzz holds 0.84 electrons, and the two across it 0.70 each on average. These counts move charge from anions to cations, so they compare only between sites with like neighbours, and to about 0.03 electron. In our tests an imbalance of under 0.2 electron followed the gradient poorly.", "At Sr1, Sr2 and Ge, a coarser mesh of k-points may change the gradient by up to a quarter, or by 0.04 × 10²¹ V/m² where it is small.", "The remaining notes are on the crystal's structure and ground state.", "The crystal lies 20 meV per atom above another structure of this formula, one from the Materials Project in space group P6_3/mmc."]}, "run_times": {"this_property": ["r²SCAN single point with electric field gradients (6 atoms, 2,880 k-points): 36 s on 16 vCPUs (Intel Xeon).", "r²SCAN single point with electric field gradients (6 atoms, 1,215 k-points): 47 s on 4 vCPUs (Intel Xeon).", "r²SCAN single point (6 atoms, 576 k-points): 34 s on 4 vCPUs (Intel Xeon).", "Together these used 15 vCPU-minutes."]}}